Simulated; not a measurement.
{"formula": "GdGa0.125Sc0.875O3", "space_group": "Pnma", "property": "random alloy", "of": {"alloy": "GdGa1-xScxO3", "x": 0.875}, "method": {"name": "r²SCAN on a special quasirandom cell of 80 atoms, at 0 K and without the entropy of mixing; the gap is HSE06's without spin–orbit coupling, from that cell's highest filled level to its lowest empty one", "program": "The DFT code, and icet 4.0 for the arrangement", "known_error": "In our tests on 19 crystals other than halides to which it gave over 6 eV, HSE06 missed the measured gap, mostly an edge of absorption, by 0.65 eV on average, and was usually too narrow."}, "notes": ["The gap is that of one small arrangement, whose outermost levels may lie on a few atoms, so it can differ in a larger cell.", "In our tests two codes' mixing energies differed by up to 1.3 meV per atom, which here would be 0.06 eV in the interaction parameter.", "r²SCAN can choose the wrong magnetic order for an end member, or give one to a crystal that really has none.", "The cell holds only 2 Ga atoms, so it is a rough stand-in for a random alloy.", "The distances are means over each shared site's 6 nearest atoms."], "structure": {"cell": {"a": 5.729, "b": 7.898, "c": 5.459}, "sites": [["Gd", "4c", 0.0611, 0.25, 0.4823], [{"Ga": 0.125, "Sc": 0.875}, "4a", 0, 0, 0], ["O", "4c", 0.4525, 0.25, 0.6189], ["O", "8d", 0.1958, 0.5621, 0.6937]], "relaxed_in": "r²SCAN", "starting_structure": "one between the relaxed GdGaO3 and GdScO3, both begun in the structure of GdGaO3, which is a calculated one from the Materials Project"}, "values": {"band_gap_eV": 6.24, "mixing_energy_meV_per_atom": 3.3, "interaction_parameter_eV_per_shared_site": 0.152, "formation_energy_eV_per_atom": -3.689, "net_spin_moment_μB_per_atom": 0.0, "mean_sizes_of_spin_moments_in_atomic_spheres_μB": {"Gd": 6.85}, "density_g_per_cm3": 6.81, "volume_Å3_per_atom": 12.35, "volume_above_vegards_law_percent": 0.0, "mean_nearest_neighbour_distances_Å": {"Ga–O": 2.02, "Sc–O": 2.1}}, "ground_state": {"method": "r²SCAN", "program": "dft", "energy_above_hull_meV_per_atom": 6}, "notes_on_the_results": {"notes": ["The cell's spins were started in the antiferromagnetic order that was found for GdScO3. No other start was tried, so a lower state may exist, and a real alloy's spins may be disordered. The mixing energy is taken from each end member's own lowest state, which for GdGaO3 is antiferromagnetic.", "The structure is the supercell's average, in GdGaO3's symmetry, and the atoms lie up to 0.11 Å from its sites. A learned potential took the relaxation's first steps, and DFT finished it.", "The formation energy is relative to ferromagnetic hcp Gd, hcp Sc (ferromagnetic in r²SCAN, unlike the real metal; the moments lower that metal by about 40 meV per Sc atom), α-Ga and O₂ molecules."]}, "run_times": {"this_property": ["r²SCAN single point, 15 runs (spin-polarised): from 9 s (20 atoms, 36 k-points, light settings) to 2.1 min (20 atoms, 200 k-points) on 4 vCPUs, summing to 7.1 min.", "r²SCAN single point, 7 runs (40 atoms, spin-polarised, light settings): from 11 s (3×3×3 k-mesh) to 15 s (24 k-points) on 16 vCPUs (AMD EPYC), summing to 88 s.", "r²SCAN single point (40 atoms, 18 k-points, spin-polarised, light settings): 3 s on one H100 GPU.", "r²SCAN relaxation (20 atoms, 36 k-points, spin-polarised, 5 steps): 40 s on 4 vCPUs (Intel Xeon Platinum 8488C).", "r²SCAN single point with band energies (20 atoms, 200 k-points, bands at 73 k-points, spin-polarised): 4 s on one H100 GPU.", "r²SCAN single point with band energies (20 atoms, 200 k-points, bands at 15 k-points, spin-polarised): 54 s on 4 vCPUs (AMD EPYC 9R45).", "The learned potential PET-OMat, first guess at the structure, which DFT may not use (20 atoms): 7 s on 4 vCPUs (Intel Xeon).", "r²SCAN single point, 12 runs (20 atoms, spin-polarised): from 12 s to 27 s (both of those: 36 k-points, light settings) on 4 vCPUs, summing to 4.1 min.", "r²SCAN single point, 13 runs (spin-polarised): from 13 s (40 atoms, 3×3×3 k-mesh, light settings) to 3.1 min (80 atoms, 48 k-points) on 16 vCPUs, summing to 7.0 min.", "r²SCAN relaxation, 3 runs (spin-polarised): from 9 s (20 atoms, 36 k-points, 6 steps) to 3.1 min (80 atoms, 12 k-points, 4 steps) on 16 vCPUs (Intel Xeon), summing to 3.5 min.", "r²SCAN single point with band energies, 4 runs (spin-polarised): from 23 s (20 atoms, 150 k-points, bands at 4 k-points) to 9.7 min (80 atoms, 48 k-points, bands at 73 k-points) on 16 vCPUs (Intel Xeon), summing to 15 min.", "The learned potential PET-OMat, relaxations of the shaken end members, with the choice of their supercell (80 atoms): 39 s on 4 vCPUs (AMD EPYC).", "icet and the learned potential PET-OMat, search for a special quasirandom structure, and its relaxation to start DFT from (80 atoms): 47 s on 4 vCPUs (AMD EPYC).", "HSE06 single point (80 atoms, 8 k-points, spin-polarised): 3.0 min on 32 vCPUs (Intel Xeon).", "Together these used 9.8 vCPU-hours and 7 s of an H100.", "Its runs, timed or not, include those on its pure end members."]}}